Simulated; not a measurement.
{"formula": "SnSb2O6", "space_group": "P-31m", "property": "band gap", "method": {"name": "HSE06, without phonons or spin–orbit coupling, but for the values that name the coupling", "program": "dft", "known_error": "In our tests on 31 oxides and halides of Zn, Cd, Ga, In, Ge, Sn or Sb, HSE06's gap was nearly always narrower than the measured one, by 0.55 eV on average."}, "notes": ["HSE06's band edges were sought on its k-mesh, at points where the ground state's bands lie at or near their edges, and where its own levels pointed to a narrower gap. So a place that symmetry doesn't fix is usually taken from those bands, and is only rough.", "The change that spin–orbit coupling makes to the gap is from HSE06 made self-consistent with it.", "Coordinates of k are in the reciprocal axes of the conventional cell."], "values": {"band_gap_eV": 2.26, "gap_type": "indirect", "valence_top_at": "near k = (0.33, 0.33, 0.18)", "conduction_bottom_at": "A", "least_direct_gap_eV": 2.7, "least_direct_gap_at": "A", "band_gap_with_spin_orbit_eV": 2.26, "least_direct_gap_with_spin_orbit_eV": 2.69}, "structure": {"cell": {"a": 5.313, "c": 5.267}, "sites": [["Sn", "1a", 0, 0, 0], ["Sb", "2d", "1/3", "2/3", 0.5], ["O", "6k", 0.3753, 0, 0.2914]], "relaxed_in": "r²SCAN", "starting_structure": "a calculated one from the Alexandria database"}, "ground_state": {"method": "r²SCAN", "program": "dft", "energy_above_hull_meV_per_atom": 161, "band_gap_eV": 1.6, "band_gap_with_spin_orbit_eV": 1.6, "magnetic_order": "none"}, "run_times": {"this_property": ["HSE06 single point with band energies, 2 runs (9 atoms): 14 s (4×4×4 k-mesh, bands at 1 k-point) and 30 s (81 k-points, bands at 4 k-points) on 16 vCPUs (Intel Xeon).", "HSE06+SOC single point with band energies (9 atoms, 4×4×4 k-mesh, bands at 1 k-point): 62 s on 16 vCPUs (Intel Xeon).", "Together these used 28 vCPU-minutes."]}}